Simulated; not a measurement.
{"formula": "PbEu2S3", "space_group": "P-3m1", "property": "plasma frequency and Fermi velocity", "method": {"name": "r²SCAN+rVV10", "program": "The DFT code and BoltzTraP2 26.3.1", "known_error": "In our tests on 28 metals, its plasma frequencies missed the measured ones by 13% in the median and were mostly too high, most of all in the magnets Fe and FeSn, at 1.7 and 2.6 times the measured."}, "notes": ["BoltzTraP2 interpolated the bands from 1103 irreducible k-points. The sums over the Fermi surface are at 300 K, without spin–orbit coupling. The plasma frequency is Drude's, unscreened. All electrons are taken to have one mean free path λ, which isn't calculated. Correlations that make electrons heavier are left out.", "These are the figures of the magnetic order that is given, and can change much with that order.", "The remaining notes are on the crystal's structure and ground state.", "r²SCAN can make the volume of a compound of divalent Eu 5% too small."], "caution": "Some of these results are doubtful; see the notes after them.", "structure": {"cell": {"a": 4.159, "c": 10.251}, "sites": [["Pb", "1a", 0, 0, 0], ["Eu", "2d", "1/3", "2/3", 0.3357], ["S", "1b", 0, 0, 0.5], ["S", "2d", "1/3", "2/3", 0.8254]], "relaxed_in": "r²SCAN+rVV10", "starting_structure": "a calculated one from the Open Quantum Materials Database"}, "values": {"plasma_frequency_eV": 0.45, "rms_fermi_velocity_1e5_m_per_s": 1.65, "resistivity_times_mean_free_path_1e-16_ohm_m2": 514, "lowest_plasma_frequency_eV": 0.27, "highest_plasma_frequency_eV": 0.52, "resistivity_times_mean_free_path_along_best_axis_1e-16_ohm_m2": 399, "resistivity_times_mean_free_path_along_worst_axis_1e-16_ohm_m2": null, "spin_polarisation_of_current_percent": 100}, "ground_state": {"method": "r²SCAN+rVV10", "program": "dft", "energy_above_hull_meV_per_atom": 18, "magnetic_order": "ferromagnetic", "kind_of_order_is_decided_in_this_method": false}, "notes_on_the_results": {"notes": ["The plasma frequency is 0.52 eV in the ab plane and 0.27 along c, with a root mean square of 0.45.", "The resistivity times λ is 399 × 10⁻¹⁶ Ω m² in the ab plane and 1200 along c, with a harmonic mean of 514. A product of over 999 isn't given as a value, since it is only rough, and the k-mesh's noise can make it far too low.", "The mean plasma frequency is 0.45 eV for the majority spin and 0.00 eV for the minority spin, which add in squares. In these sums the two spins have 0.07 and 0.00 states per eV and atom. With one relaxation time, the current's spin polarisation is 100%, in favour of the majority spin.", "r²SCAN+rVV10 puts europium's filled 4f states too high, so the real crystal may be a semiconductor, with no Fermi surface.", "In this method it has few carriers, whose number rests on a slight overlap of the bands, so these figures are only rough.", "The remaining notes are on the crystal's structure and ground state.", "The magnetic order is undecided, since the lowest states are too close to rank with confidence.", "r²SCAN puts europium's filled 4f states too high, which often closes a gap, and then makes its magnetic order unreliable. In that functional the crystal's electrons nearly fill whole bands, so the real one may well be a semiconductor.", "Spin–orbit coupling takes the ground state's density of states at the Fermi level from 0.10 to 0.43 per eV per atom.", "r²SCAN+rVV10 can choose the wrong magnetic order in a metal."]}, "run_times": {"this_property": ["r²SCAN+rVV10 single point with band energies, 8 runs (6 atoms, 576 k-points, spin-polarised): from 13 s (bands at 68 k-points) to 24 s (bands at 551 k-points) on 16 vCPUs (Intel Xeon), summing to 2.2 min.", "BoltzTraP2, band interpolation and Boltzmann transport, 4 runs (6 atoms, 16 bands): from 8 s (68 irreducible k-points) to 18 s (1,103 irreducible k-points) on 4 vCPUs (AMD EPYC), summing to 45 s.", "Together these used 39 vCPU-minutes."]}}